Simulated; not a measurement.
{"material": "amorphous Si₇₄Ti₁₅B₁₁ oxide", "family": "silicate glasses and oxynitrides", "design": {"base": "Si", "second": "Ti", "second_percent": 15, "third": "B", "third_percent": 11, "fourth": null, "fourth_percent": 0, "nitrogen": 0}, "nominal_atomic_percent": {"B": 3.74, "O": 66.04, "Si": 25.13, "Ti": 5.09}, "method": "One cell of this glass, which learned potentials quenched from the melt and DFT then relaxed. One cell's values scatter about the glass's. Springs kept the hot anions from pairing. So fast a quench leaves more disorder than a real glass has, and the composition may really crystallise or unmix. VASP then calculated the cells in r²SCAN+rVV10 at one k-point, without spin. A cell counts as relaxed if no force is over 0.15 eV/Å. A learned potential proposes how the ions follow a strain or a field, and directions in which it slides are pinned. That can leave one cell's modulus a fifth too high. The moduli are Voigt's averages, an upper bound. Neighbours are counted within 1.32 times the cation's usual distance to its three nearest anions, and their means are over the cations. The mean bond length averages each kind of bond's median. The formation energy is from the elements' crystals and molecules, whose runs had their own cutoff and k-meshes, with no correction. The electrons' responses are plain r²SCAN's. The spectrum is of independent electrons on a finer mesh, with the empty bands raised by HSE06's shift. Tauc's line is fitted where α is 30,000 to 200,000 per cm, and no gap is given where it ends well below the cells' lowest transitions. The index is at 633 nm, from ε∞ in a finite field, with that spectrum's dispersion.", "check_against_measurements": {"summary": "Against measurements on dense films and bulk glasses of oxides and oxynitrides, this method's mean error, and its root-mean-square error in a change, were: density 1% low and 5% (45 cases); Young's modulus 18% low and 21% (29 cases); index 1% high and 3% (34 cases); dielectric constant κ 3% low and 37% (76 cases); Tauc gap 13% low and 23% (31 cases, and 1 with no value). Over amorphous materials of all sorts, they were 1% high and 2% for 50 bond lengths, and 1% high and 13% for 53 coordination numbers. No formation energy or thermal conductivity was compared.", "properties": {"density": {"bar": "met", "least_change_taken_as_resolved": "12%"}, "Young's modulus": {"bar": "missed, with an error in a change of 21% (23% among films), against a bar of 11% and 64% for predicting no change", "least_change_taken_as_resolved": "26%"}, "refractive index": {"bar": "missed, with an error in a change of 4.1% among films, against a bar of 3.5% and 19% for predicting no change", "least_change_taken_as_resolved": "7%"}, "dielectric constant κ": {"bar": "missed, with an error in a change of 37% (45% among films), against a bar of 15% and 90% for predicting no change", "least_change_taken_as_resolved": "57%"}, "Tauc gap": {"bar": "missed, with an error in a change of 23%, against a bar of 9% and 39% for predicting no change", "least_change_taken_as_resolved": "26%"}, "mean bond length": {"bar": "missed, with an error in a change of 2.7% among films, against a bar of 2% and 22% for predicting no change", "least_change_taken_as_resolved": "4%"}, "mean coordination number": {"bar": "missed, with an error in a change of 13% (15% among films), against a bar of 10% and 69% for predicting no change", "least_change_taken_as_resolved": "17%"}}}, "atoms_in_the_cell": {"B": 4, "O": 66, "Si": 25, "Ti": 5}, "density_g_per_cm3": 2.256, "youngs_modulus_gpa": 55.358, "mean_coordination": 3.941, "mean_bond_length_angstrom": 1.63, "formation_energy_ev_per_atom": -2.96, "bulk_modulus_gpa": 34.313, "shear_modulus_gpa": 22.483, "failures": [], "structure_from_the_learned_potential": {"cubic_cell_side_angstrom": 11.429, "positions_angstrom": {"B": [[1.254, 9.283, 11.364], [5.665, 3.152, 1.036], [3.968, 6.154, 0.893], [8.227, 6.556, 11.371]], "O": [[9.366, 7.265, 11.1], [1.726, 5.002, 8.573], [2.685, 10.11, 8.876], [6.581, 3.118, 0.035], [7.046, 7.205, 11.422], [8.669, 9.686, 5.814], [3.146, 9.6, 5.567], [1.434, 10.573, 11.011], [10.593, 4.349, 8.914], [5.962, 3.794, 2.206], [4.766, 6.08, 1.992], [10.876, 3.855, 5.194], [0.833, 4.71, 3.066], [4.94, 8.039, 4.365], [5.454, 10.285, 7.736], [0.134, 8.63, 10.923], [11.062, 2.05, 7.042], [0.602, 9.6, 2.554], [2.139, 8.648, 0.797], [5.217, 9.063, 11.007], [10.58, 11.005, 7.665], [2.38, 1.259, 1.473], [6.974, 10.302, 1.02], [5.917, 7.321, 9.094], [4.295, 5.532, 8.155], [9.148, 8.603, 8.365], [10.077, 1.522, 9.4], [3.431, 3.016, 8.121], [4.301, 2.512, 5.745], [5.963, 6.83, 6.522], [8.013, 3.78, 9.447], [1.097, 0.844, 8.942], [5.627, 1.512, 7.933], [8.321, 5.213, 0.219], [9.509, 9.829, 1.725], [2.363, 7.808, 3.535], [3.352, 9.852, 2.936], [3.38, 0.453, 7.13], [4.646, 11.359, 0.852], [11.311, 6.764, 1.463], [11.224, 2.299, 3.094], [4.433, 6.603, 11.138], [7.774, 11.383, 8.114], [11.168, 6.811, 8.24], [8.82, 0.113, 11.208], [9.178, 1.881, 5.123], [9.982, 8.426, 3.881], [2.676, 5.717, 0.988], [9.621, 7.245, 6.154], [11.089, 1.052, 0.451], [8.463, 0.719, 2.333], [3.874, 8.097, 7.58], [0.801, 3.6, 0.592], [10.422, 11.029, 3.895], [3.858, 4.223, 3.732], [7.534, 7.674, 4.549], [6.04, 5.606, 4.195], [2.826, 4.671, 6.163], [3.182, 0.971, 10.402], [4.454, 2.573, 0.804], [0.322, 5.972, 10.627], [1.873, 2.821, 4.602], [8.927, 3.675, 6.997], [8.668, 6.002, 8.269], [6.085, 11.386, 10.099], [9.171, 2.749, 0.129]], "Si": [[9.653, 7.191, 7.767], [8.926, 8.248, 5.092], [0.295, 5.511, 9.043], [4.969, 6.976, 7.814], [5.731, 10.527, 11.421], [11.099, 0.983, 8.257], [6.09, 7.054, 4.933], [4.168, 1.828, 7.249], [5.146, 4.918, 3.055], [0.527, 3.504, 4.062], [3.076, 4.559, 7.778], [8.426, 10.92, 1.218], [2.135, 11.326, 9.744], [10.947, 7.217, 11.384], [3.53, 8.817, 4.242], [10.003, 2.86, 6.14], [3.694, 1.175, 0.5], [10.502, 9.65, 2.997], [5.662, 7.554, 10.658], [2.086, 8.964, 2.386], [9.04, 4.439, 8.411], [3.267, 3.551, 5.069], [8.0, 3.747, 11.059], [9.784, 1.377, 10.96], [6.19, 0.083, 8.474]], "Ti": [[0.789, 2.042, 1.392], [1.009, 5.297, 1.345], [8.975, 10.205, 7.52], [3.683, 9.969, 7.322], [9.696, 1.154, 3.571]]}}, "structure_relaxed_by_dft": {"cubic_cell_side_angstrom": 11.453, "positions_angstrom": {"B": [[1.262, 9.312, 11.393], [5.688, 3.153, 1.045], [3.966, 6.164, 0.893], [8.25, 6.56, 11.394]], "O": [[9.389, 7.276, 11.12], [1.728, 5.016, 8.589], [2.714, 10.126, 8.92], [6.619, 3.123, 0.058], [7.061, 7.197, 11.434], [8.693, 9.715, 5.834], [3.131, 9.614, 5.593], [1.441, 10.604, 11.034], [10.617, 4.365, 8.942], [5.969, 3.802, 2.221], [4.758, 6.076, 1.997], [10.917, 3.866, 5.211], [0.844, 4.717, 3.072], [4.939, 8.063, 4.382], [5.46, 10.298, 7.75], [0.14, 8.654, 10.963], [11.091, 2.057, 7.057], [0.594, 9.602, 2.56], [2.15, 8.684, 0.81], [5.245, 9.072, 11.037], [10.615, 11.022, 7.665], [2.383, 1.277, 1.465], [6.989, 10.346, 1.018], [5.922, 7.327, 9.112], [4.299, 5.54, 8.156], [9.168, 8.625, 8.377], [10.116, 1.516, 9.415], [3.434, 3.022, 8.143], [4.299, 2.505, 5.77], [5.966, 6.853, 6.535], [8.037, 3.786, 9.468], [1.109, 0.835, 8.946], [5.624, 1.504, 7.963], [8.358, 5.216, 0.215], [9.529, 9.856, 1.726], [2.371, 7.824, 3.543], [3.346, 9.884, 2.964], [3.38, 0.449, 7.161], [4.635, 11.367, 0.84], [11.33, 6.773, 1.462], [11.251, 2.306, 3.095], [4.441, 6.624, 11.167], [7.79, 11.408, 8.138], [11.186, 6.822, 8.238], [8.855, 0.111, 11.227], [9.212, 1.884, 5.131], [9.989, 8.457, 3.89], [2.672, 5.73, 0.981], [9.619, 7.255, 6.162], [11.125, 1.054, 0.451], [8.494, 0.732, 2.326], [3.876, 8.11, 7.599], [0.788, 3.622, 0.587], [10.455, 11.07, 3.889], [3.876, 4.227, 3.759], [7.536, 7.713, 4.564], [6.045, 5.634, 4.201], [2.819, 4.66, 6.18], [3.185, 0.986, 10.42], [4.482, 2.563, 0.804], [0.325, 6.004, 10.635], [1.88, 2.816, 4.599], [8.964, 3.691, 7.011], [8.691, 6.016, 8.292], [6.087, 11.402, 10.117], [9.207, 2.75, 0.12]], "Si": [[9.667, 7.209, 7.778], [8.937, 8.275, 5.107], [0.295, 5.531, 9.056], [4.975, 6.989, 7.83], [5.739, 10.545, 11.445], [11.131, 0.978, 8.263], [6.096, 7.081, 4.944], [4.168, 1.827, 7.277], [5.154, 4.926, 3.068], [0.53, 3.505, 4.065], [3.076, 4.566, 7.795], [8.449, 10.953, 1.217], [2.145, 11.355, 9.766], [10.97, 7.236, 11.405], [3.525, 8.838, 4.263], [10.033, 2.868, 6.149], [3.702, 1.18, 0.496], [10.519, 9.68, 3.004], [5.678, 7.561, 10.679], [2.088, 8.986, 2.401], [9.063, 4.45, 8.431], [3.269, 3.543, 5.083], [8.032, 3.75, 11.082], [9.819, 1.375, 10.976], [6.202, 0.075, 8.493]], "Ti": [[0.787, 2.062, 1.389], [1.006, 5.309, 1.35], [9.002, 10.231, 7.542], [3.684, 9.987, 7.348], [9.72, 1.174, 3.57]]}}, "run_times": ["melt and quench on the learned potential PET-MAD-S 1.6 (with VASP's single points, to correct its pressure), 6 runs (100 to 101 atoms): 5,429 to 6,992 s each on 4 vCPUs (AMD EPYC).", "r²SCAN+rVV10 relaxation in VASP, 6 runs (100 to 101 atoms): 434 to 1,017 s each on 16 vCPUs (AMD EPYC, Intel Xeon).", "r²SCAN response to a field in VASP, 4 runs (100 atoms): 1,118 to 1,840 s each on 16 vCPUs (AMD EPYC, Intel Xeon).", "r²SCAN response to a field in VASP (again, by damped steps, as the Born charges had missed their sum rule), 2 runs (100 atoms): 2,471 to 2,937 s each on 16 vCPUs (AMD EPYC).", "r²SCAN+rVV10 force constants in VASP, 4 runs (100 atoms): 482 to 1,078 s each on 16 vCPUs (AMD EPYC, Intel Xeon).", "r²SCAN+rVV10 elastic constants in VASP, 6 runs (100 to 101 atoms): 1,138 to 1,689 s each on 16 vCPUs (AMD EPYC, Intel Xeon).", "HSE06 levels in VASP, 4 runs (100 atoms): 153 to 273 s each on 16 vCPUs (AMD EPYC, Intel Xeon).", "r²SCAN optical spectrum in VASP, 4 runs (100 atoms): 602 to 825 s each on 16 vCPUs (AMD EPYC)."]}